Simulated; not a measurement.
{"formula": "RuIr5", "space_group": "P4/mmm", "property": "optical response and colour of a metal", "method": {"name": "r²SCAN", "program": "dft", "known_error": "In our tests on 21 metals, its reflectance near 633 nm missed the measured one by 4 percentage points in the median, but by 19 to 28 in copper, TiN and AuAl₂, and in an earlier test by 38 in VN."}, "notes": ["The spectrum is that of independent particles, without local fields or spin–orbit coupling. The free electrons' damping isn't calculated, but taken as 0.1 eV. The transitions between bands are smeared by 0.1 eV, and their lifetimes, which would smooth peaks and dips, are left out.", "A reflectance is a flat surface's at normal incidence, and the colour is that of its mirror reflection in daylight. They and ε are means over polarisations. The film is free-standing and has that mean ε, and the sunlight is AM1.5G. The sphere is far smaller than the wavelength, and a value for a range is a mean over photon energy.", "The lowest plasmon is taken as the first energy at which ε₁ rises through zero with an ε₂ under 2, or under 5 if that zero is sharp."], "structure": {"cell": {"a": 2.709, "c": 11.511}, "sites": [["Ru", "1a", 0, 0, 0], ["Ir", "1d", 0.5, 0.5, 0.5], ["Ir", "2g", 0, 0, 0.3332], ["Ir", "2h", 0.5, 0.5, 0.164]], "relaxed_in": "r²SCAN", "starting_structure": "a calculated one from the Alexandria database"}, "values": {"unscreened_plasma_energy_of_free_electrons_eV": 9.6, "least_unscreened_plasma_energy_over_polarisations_eV": 8.85, "polarisation_of_plasmon_and_onset": "across c", "lowest_plasmon_eV": null, "interband_onset_eV": null, "reflectance_percent": {"450 nm": 74, "550 nm": 74, "633 nm": 75, "650 nm": 75}, "permittivity_at_633_nm": {"ε1": -23, "ε2": 39}, "interband_ε2": {"0.5 eV": 83, "0.75 eV": 58, "1 eV": 49, "1.25 eV": 40, "1.5 eV": 39, "2 eV": 37, "3 eV": 20, "5 eV": 6.6}, "plasmonic_quality_−ε1/ε2_at_633_nm": 0.59, "colour_CIELAB": {"L*": 89, "a*": 1, "b*": 0, "C*": 1}, "sunlight_absorbed_by_an_opaque_piece_percent": 20, "daylight_through_a_10_nm_film_percent": 9, "width_of_hyperbolic_range_eV": 0.0, "absorption_of_a_small_sphere_in_water_um2_per_um3": {"400 to 700 nm": 6.8, "700 to 1350 nm": 1.9}, "mean_interband_ε2_from_800_to_2500_nm": 50}, "ground_state": {"method": "r²SCAN", "program": "dft", "energy_above_hull_meV_per_atom": 14, "magnetic_order": "none"}, "notes_on_the_results": {"notes": ["The free electrons' plasma energy is 9.60 eV (10.0 across c and 8.9 along c). The plasmon is given for light polarised across c, where the crystal conducts best. That polarisation's ε₁ first rises through zero at 8.57 eV, but with an ε₂ of 3.4 that is too damped to count as a plasmon. With such a loss a zero counts only if its width is under a fifth of its energy, and this one's width is 7.71 eV. That polarisation has no plasmon up to 24 eV.", "For light polarised across c, the ε₂ of the transitions between bands is already over 1 at 0.3 eV, the lowest energy that is looked at, so no onset is given.", "The absorption of a small sphere of it in water has no strong, clear peak between 0.5 and 5 eV, but rises to 35 μm² per μm³ by 5 eV. The sphere's plasmon needs ε₁ near −3.5 and a small ε₂.", "The remaining notes are on the crystal's structure and ground state.", "The crystal lies 14 meV per atom above another structure of this formula, one from Alexandria in space group Cmmm."]}, "run_times": {"this_property": ["r²SCAN single point with independent-particle optics (6 atoms, 676 k-points, 338-point k-mesh for the optics, 112 bands, k·p interpolation between the k-points): 85 s on 4 vCPUs (AMD EPYC)."]}}